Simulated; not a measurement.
{"formula": "LaAu4Zn2Al", "space_group": "R-3m", "property": "Mössbauer parameters", "of": {"nucleus": "197Au"}, "method": {"name": "r²SCAN", "program": "dft", "known_error": "Those of linear gold(I) were 11 to 38% too small, and those of square-planar gold(III) up to 1.9 mm/s off, most of all where the measured one is near zero."}, "notes": ["Spin–orbit coupling is left out, which can move the gradients at and beside Au. In our tests it moved some heavy elements' by next to nothing, and Bi's in Bi₂Se₃ by over half.", "The line was fitted to shifts from −1.47 to +2.45 mm/s, so one outside that range may be further off."], "values": {"sites": {"Au1": {"isomer_shift_mm_per_s": null, "quadrupole_splitting_mm_per_s": 0.28, "Vzz_1e21_V_per_m2": 2.59, "asymmetry": 0, "Vzz_axis": "along c (towards a neighbouring Zn)"}, "Au2": {"isomer_shift_mm_per_s": null, "quadrupole_splitting_mm_per_s": 0.5, "Vzz_1e21_V_per_m2": 4.71, "asymmetry": 0, "Vzz_axis": "along c (towards a neighbouring Al)"}}}, "structure": {"cell": {"a": 4.425, "c": 27.164}, "sites": [["La", "3a", 0, 0, 0], ["Au", "6c", 0, 0, 0.1353], ["Au", "6c", 0, 0, 0.4018], ["Zn", "6c", 0, 0, 0.2422], ["Al", "3b", 0, 0, 0.5]], "relaxed_in": "r²SCAN", "starting_structure": "a calculated one from the Alexandria database"}, "ground_state": {"method": "r²SCAN", "program": "dft", "energy_above_hull_meV_per_atom": 69, "magnetic_order": "none"}, "notes_on_the_results": {"notes": ["The parameters are for atoms at rest. Velocities are for the γ ray of 77.3 keV. The splitting has the sign of eQVzz, for the ground level's tabulated quadrupole moment Q of +547 mb (Stone, IAEA, INDC(NDS)-0833, 2021). A site's number counts its element's sites in the structure's order.", "At Au1 the isomer shift comes out as +2.65 mm/s.", "At Au2 the isomer shift comes out as +5.95 mm/s.", "By Löwdin's projections in the DFT code, Au1's d orbitals hold 9.70 electrons, and dxy + dx²−y² − (dxz + dyz)/2 − dz² is −0.05, with z along the axis of Vzz; Au2's d orbitals hold 9.65 electrons, and dxy + dx²−y² − (dxz + dyz)/2 − dz² is +0.04, with z along the axis of Vzz. These counts move charge from anions to cations, so they compare only between sites with like neighbours, and to about 0.03 electron. A positive imbalance makes Vzz more positive, but uneven p orbitals, which aren't counted, often outweigh it.", "The isomer shift is against a source in Pt, from the density at the nucleus by a straight line that is fitted to the measured shifts of 12 sites. It misses those by nearly a fifth of their range, so the shift isn't given as a value."]}, "run_times": {"this_property": ["r²SCAN single point with electric field gradients (8 atoms, 2,700 k-points): 89 s on 4 vCPUs (Intel Xeon).", "r²SCAN single point with electric field gradients on a coarser k-mesh as a check (8 atoms, 1,350 k-points): 24 s on 4 vCPUs (Intel Xeon).", "r²SCAN single point (8 atoms, 722 k-points): 27 s on 4 vCPUs (AMD EPYC).", "Together these used 9.3 vCPU-minutes."]}}